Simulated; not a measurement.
{"material": "amorphous Ta₈₀Ti₂₀ oxide", "nominal_atomic_percent": {"O": 70.59, "Ta": 23.53, "Ti": 5.88}, "how_its_cells_were_made": "The learned potential PET-MAD-S 1.6 cooled 6 melts of about 102 atoms (starting temperature 4100 to 4500 K) at 91 to 99 K/ps, with its pressure corrected to DFT's, to 45% of their starting temperature, and then to 300 K in a few ps. VASP, in r²SCAN+rVV10 without spin, then relaxed each glass's atoms and volume at 0 K. Springs kept the hot anions from pairing. So fast a quench leaves more disorder than a real glass has, and the composition may really crystallise or unmix.", "cell": "Number 4 of 6. One cell's values scatter about the glass's.", "atoms_in_the_cell": {"O": 72, "Ta": 24, "Ti": 6}, "structure": {"method": "A learned potential's quench, last relaxed in r²SCAN+rVV10 by our DFT code.", "cubic_cell_side_angstrom": 11.152, "positions_angstrom": {"O": [[6.25, 2.45, 5.14], [0.35, 8.85, 9.7], [11.06, 6.28, 10.47], [1.77, 9.33, 6.13], [10.95, 2.65, 1.55], [10.74, 5.27, 7.78], [6.81, 3.09, 10.29], [3.36, 2.33, 8.71], [8.63, 7.33, 9.8], [3.92, 0.04, 2.15], [4.35, 9.54, 6.86], [5.92, 1.9, 7.97], [3.34, 9.56, 0.42], [1.71, 6.06, 5.96], [5.76, 9.62, 2.93], [6.93, 6.5, 7.67], [2.09, 5.46, 8.91], [2.0, 0.06, 4.08], [2.07, 8.0, 2.24], [2.61, 8.68, 8.57], [8.97, 9.38, 4.55], [6.42, 5.06, 4.57], [4.89, 7.45, 1.82], [6.54, 8.91, 10.73], [4.9, 4.65, 8.49], [7.49, 0.36, 3.66], [7.34, 7.12, 2.74], [10.88, 7.93, 7.11], [3.12, 2.92, 1.93], [9.35, 3.4, 3.65], [0.66, 11.04, 7.96], [8.27, 9.61, 1.95], [9.24, 9.7, 10.68], [3.85, 4.34, 4.65], [0.7, 2.84, 9.14], [1.47, 3.97, 0.06], [6.39, 9.07, 8.18], [1.43, 2.73, 4.1], [3.57, 9.03, 4.08], [7.56, 0.72, 10.45], [11.14, 7.14, 4.25], [6.26, 6.2, 10.79], [9.02, 6.18, 5.65], [9.85, 3.89, 10.41], [3.07, 6.29, 0.19], [6.01, 2.39, 2.5], [1.79, 0.94, 1.18], [8.62, 2.12, 8.25], [9.01, 1.88, 5.69], [6.65, 8.49, 5.3], [6.35, 0.23, 1.37], [4.26, 10.78, 9.53], [10.64, 8.02, 1.39], [8.37, 2.38, 1.01], [2.87, 0.68, 6.67], [7.73, 4.82, 1.6], [4.92, 4.83, 2.13], [4.09, 1.76, 3.94], [10.45, 0.79, 3.99], [11.15, 4.42, 5.25], [4.73, 7.4, 9.2], [4.15, 4.18, 10.76], [7.55, 0.02, 6.37], [10.5, 5.43, 1.97], [2.23, 3.38, 6.8], [0.28, 1.94, 6.51], [10.27, 1.22, 10.52], [5.19, 10.93, 5.06], [1.9, 5.39, 2.68], [1.93, 0.83, 9.98], [7.6, 4.02, 6.79], [4.73, 1.68, 11.03]], "Ta": [[2.93, 4.6, 1.26], [5.51, 0.56, 3.27], [2.09, 4.33, 5.29], [6.82, 7.43, 9.29], [0.68, 2.08, 11.11], [4.97, 2.93, 9.31], [10.72, 2.52, 4.9], [3.76, 5.78, 9.66], [8.88, 0.08, 4.77], [8.74, 2.33, 10.06], [3.38, 0.25, 0.0], [1.73, 1.6, 7.83], [10.23, 8.02, 10.7], [10.9, 6.33, 6.09], [9.46, 3.85, 1.89], [7.4, 8.81, 3.44], [3.1, 10.37, 5.36], [3.76, 8.84, 2.2], [7.3, 2.14, 6.72], [0.32, 4.78, 9.41], [7.62, 10.22, 0.26], [6.27, 6.0, 1.52], [0.54, 6.86, 2.54], [0.96, 9.22, 7.88]], "Ti": [[6.54, 1.97, 0.75], [6.19, 9.8, 6.39], [2.5, 1.47, 3.03], [4.35, 9.22, 8.67], [7.38, 5.63, 6.08], [5.4, 3.68, 3.97]]}}, "density": {"method": "The volume that VASP's r²SCAN+rVV10 gave after the learned potential's quench.", "known_error": "It was 4% from the measured density (root mean square) in 45 oxide glasses and dense films.", "g_per_cm3": 6.92}, "thermal_conductivity": {"method": "Calculated by the harmonic theory of Allen and Feldman, in r²SCAN+rVV10 without spin, by our plane-wave PAW DFT code. That relaxed the cell's atoms again at its volume, to 0.003 eV/Å, and found its force constants by perturbation theory, at 500 eV and Γ. They were interpolated to 4×4×4 wavevectors, with the long-ranged forces of the Born charges. A mode's diffusivity sums its couplings to the others by the heat flux, and we gave that sum's delta function a Gaussian's standard deviation of 1.1 meV, which is four spacings of the lower half of the modes. The modes have Bose–Einstein statistics, and the structure is frozen at every temperature. Anharmonicity, the long free paths of sound waves, any electrons' heat and a film's interfaces are left out.", "known_error": "It usually reads low, and it failed its check on films. For about 55 bulk oxide glasses at room temperature, it gave a median 0.8 of the measured value, and 0.65 to 1.1 for eight in ten. About a quarter of those were measured as diffusivities, which we multiplied by our own heat capacities. For 19 oxide and nitride films the median was 0.8 too, but that range was 0.5 to 1.6, and it predicted the changes between one laboratory's films no better than assuming none. In–Zn and In–Ga–Zn oxides read 0.45 to 0.75, and no oxide of Hf or Zr could be checked. Other temperatures are nearly unchecked, and the cold values can be much lower still, as Si₃N₄'s was at 100 K.", "at_300_k_w_per_m_k": 0.665, "along_x_y_and_z_at_300_k_w_per_m_k": [0.702, 0.629, 0.664], "by_temperature_w_per_m_k": {"100 K": 0.336, "150 K": 0.459, "200 K": 0.548, "250 K": 0.615, "300 K": 0.665, "400 K": 0.731, "500 K": 0.771, "600 K": 0.796}}, "dielectric_response": {"method": "Perturbation theory in r²SCAN+rVV10 by our DFT code, on a shifted 2×2×2 mesh, with the ions' part from the harmonic modes at Γ. One soft mode can dominate that part in a cell.", "known_error": "These weren't themselves checked against measurements. In 356 oxide cells both constants were a median 2% above those of a method in VASP, whose static constant erred by about 25% against measured oxides. That one was 1.6 to 1.8 times too high for five of nine films with much La or Zr, and only 0.4 to 0.6 of the four highest measured constants, those of Nb₂O₅, SrTa₂O₆, LaLuO₃ and a bismuth borate.", "electronic_dielectric_constant": 4.47, "static_dielectric_constant": 20.7, "mean_born_charges_e": {"O": -2.55, "Ta": 6.36, "Ti": 5.15}}, "run_times": ["r²SCAN+rVV10 relaxation, perturbation theory with a field and Allen–Feldman sums in our DFT code (102 atoms): 626 s on 16 vCPUs (AMD EPYC)."]}